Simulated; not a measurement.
{"formula": "Ba2CeReO6", "space_group": "C2/m", "property": "Bader charges", "method": {"name": "r²SCAN+U (U = 1 eV on Ce), with Bader's analysis of the density", "program": "our DFT code", "known_error": "In our tests on over 100 crystals, our DFT code's and VASP's mean charges of an element differed by 0.01 e in the median, and by about 0.3 e at most, in perchlorates, where our DFT code's match a calculation with all the electrons."}, "notes": ["A Bader charge is not an oxidation state: in a salt it's usually smaller, and in an alloy it also counts how the atoms share the space.", "Our own script averages the atoms' charges, and gives any maximum of the density on a bond between two like atoms of a non-metal or metalloid to those atoms.", "The values leave out spin–orbit coupling.", "The remaining notes are on the crystal's structure and ground state.", "The ground state's two gaps alone don't show whether spin–orbit coupling has inverted the bands.", "The magnetic orders were compared without spin–orbit coupling, which is strong on Re, and can change which is lowest.", "r²SCAN+U can choose the wrong magnetic order, or give one to a crystal that really has none."], "caution": "The crystal's structure or ground state is in some doubt; see the notes after the results.", "structure": {"cell": {"a": 10.404, "b": 5.998, "c": 6.019, "beta": 125.4}, "sites": [["Ba", "4i", 0.2495, 0, 0.7501], ["Ce", "2a", 0, 0, 0], ["Re", "2d", 0, 0.5, 0.5], ["O", "4i", 0.2646, 0, 0.2952], ["O", "8j", 0.0156, 0.2641, 0.7508]], "relaxed_in": "r²SCAN+U (U = 1 eV on Ce)", "starting_structure": "a calculated one, made by putting other elements into a structure from the Materials Project or the Crystallography Open Database and relaxing it with the learned potential PET-OMat"}, "values": {"mean_charges_e": {"Ba": 1.58, "Ce": 2.25, "Re": 2.34, "O": -1.29}, "mean_basin_volumes_Å3": {"Ba": 23.1, "Ce": 15.3, "Re": 10.9, "O": 13.4}}, "ground_state": {"method": "r²SCAN+U", "program": "our DFT code", "energy_above_hull_meV_per_atom": 10, "magnetic_order": "antiferromagnetic"}, "notes_on_the_results": {"notes": ["The remaining notes are on the crystal's structure and ground state.", "The crystal has moments on Re, which has no U, and in our tests on such compounds the gap in r²SCAN+U was typically a third of HSE06's."]}, "run_times": {"this_property": ["Our DFT code, r²SCAN+U single point with Bader charges (20 atoms, 120 k-points, spin-polarised): 2.8 min on 16 vCPUs (Intel Xeon)."]}}